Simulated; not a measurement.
{"material": "amorphous B₀.₈Hf₀.₂O₁.₆ on GaN", "family": "amorphous insulators on GaN and silicon carbide", "design": {"channel": "GaN", "host": "B", "guest": "Hf", "share": 0.2, "nitrogen": 0}, "what": "one cell of amorphous B₀.₈Hf₀.₂O₁.₆", "formula": "Hf9B36O72", "method": "Quenched from the melt with the learned potential PET-MAD, which also gave the vibrations, and relaxed with its cell in r²SCAN (our DFT code). The gap with vibrations is from one snapshot, so its difference from the gap at rest is noisy. A gap is at Γ. It passes over one filled level for every 20 anions, and up to as many empty ones that are spread over fewer than ten atoms. The optical permittivity is from r²SCAN in VASP.", "check_against_measurements": {"summary": "Barriers for holes were compared with 18 photoemission values from three groups, mostly of simple oxides on GaN. A change of insulator within one group's values was 0.63 eV off, against 1.03 eV for predicting no change, but among the metal oxides alone it was hardly better than predicting no change. Barriers for electrons failed the same check (1.6 eV off, no better than no change), and oxynitrides, the interface's own dipole and the other properties are unchecked.", "properties": {"barrier for holes": {"bar": "missed, with an error in a change of 0.63 eV, where 0.5 was allowed and predicting no change gives 1.03", "least_change_taken_as_resolved": "0.65 eV"}}, "failed": {"barrier for electrons": "an error in a change of 1.63 eV, against a bar of 0.50 and 1.60 for predicting no change"}}, "known_limit": "Against 12 measured cases on GaN and SiC, ten of this method's conduction edges were within about 0.8 eV, as often high as low. MgO's was about 3 eV too low, and that of an oxide of Al and Ti 1.5 eV too high. So a change in the barrier for electrons between insulators was no better than predicting none.", "caveats": ["By our own rule, a cell is partly crystallised if its cations' strongest Bragg peak is over half a perfect crystal's. Glassy ones have 0.15 to 0.4 of it, and some lie between.", "The hybrid's gaps of these glasses can miss those of real films by about 2 eV either way. Silica's is 9.9 eV against a measured 8.9 (Afanas'ev and Stesmans, 2000), and MgO's barriers on GaN are 2.3 eV for holes and 0.1 for electrons, against a measured 1.2 and 2.8 (Supardan and colleagues, 2019)."], "quench_ps": 14.1, "partly_crystallised": false, "density_g_cm3": 2.98, "optical_permittivity_zz": 2.316, "gap_ev": {"r2scan": 5.8, "hse06": 6.955, "dielectric_dependent_pbe0": 9.306, "dielectric_dependent_pbe0_with_vibrations": 8.934}, "cations": {"B": {"anions_around": 3.0, "median_bond_angstrom": 1.364}, "Hf": {"anions_around": 5.889, "median_bond_angstrom": 2.097}}, "largest_force_left_ev_angstrom": 0.026, "structure_from_learned_potential": {"lattice_angstrom": [[12.109, 0.0, 0.0], [0.0, 12.109, 0.0], [0.0, 0.0, 12.109]], "sites_fractional": [["O", 0.8453, 0.826, 0.7859], ["O", 0.4687, 0.0916, 0.7037], ["O", 0.7288, 0.8796, 0.5408], ["O", 0.0192, 0.4049, 0.6796], ["B", 0.0889, 0.1526, 0.854], ["B", 0.7387, 0.1839, 0.7317], ["B", 0.2971, 0.1221, 0.5347], ["B", 0.2488, 0.2007, 0.2068], ["O", 0.2615, 0.5572, 0.468], ["O", 0.8613, 0.5573, 0.4625], ["O", 0.4632, 0.2348, 0.4021], ["B", 0.5296, 0.1411, 0.7834], ["Hf", 0.9693, 0.9091, 0.8588], ["O", 0.0653, 0.516, 0.4422], ["B", 0.8388, 0.3222, 0.0636], ["B", 0.8289, 0.1782, 0.909], ["B", 0.8257, 0.7357, 0.7237], ["O", 0.8151, 0.7172, 0.3758], ["O", 0.7209, 0.6908, 0.7173], ["B", 0.8758, 0.2454, 0.2638], ["O", 0.2215, 0.1155, 0.618], ["B", 0.167, 0.5622, 0.4116], ["O", 0.5384, 0.9944, 0.1864], ["B", 0.7829, 0.7185, 0.1169], ["O", 0.6731, 0.617, 0.475], ["O", 0.1919, 0.852, 0.5111], ["B", 0.5235, 0.3119, 0.4556], ["Hf", 0.5191, 0.5771, 0.4486], ["O", 0.1501, 0.6284, 0.3201], ["O", 0.8815, 0.9515, 0.327], ["O", 0.3896, 0.648, 0.1473], ["O", 0.3888, 0.8249, 0.5028], ["O", 0.7659, 0.6174, 0.0874], ["B", 0.2902, 0.3808, 0.7798], ["O", 0.9722, 0.8542, 0.0079], ["O", 0.8003, 0.8149, 0.144], ["O", 0.8312, 0.1774, 0.796], ["O", 0.0135, 0.7456, 0.4552], ["O", 0.3068, 0.8191, 0.3235], ["B", 0.8615, 0.3287, 0.4368], ["B", 0.5053, 0.9019, 0.2407], ["B", 0.1383, 0.1824, 0.6542], ["O", 0.4806, 0.9044, 0.3509], ["Hf", 0.1477, 0.8023, 0.3508], ["O", 0.107, 0.9478, 0.2891], ["O", 0.5865, 0.2746, 0.5444], ["O", 0.6408, 0.1576, 0.7785], ["O", 0.6798, 0.088, 0.095], ["B", 0.6318, 0.9017, 0.593], ["O", 0.0139, 0.7602, 0.2403], ["B", 0.3552, 0.2274, 0.3725], ["B", 0.0039, 0.3238, 0.6034], ["Hf", 0.0771, 0.7875, 0.6304], ["O", 0.9025, 0.3331, 0.332], ["O", 0.8644, 0.2577, 0.1512], ["O", 0.8644, 0.1468, 0.313], ["O", 0.2255, 0.0946, 0.2396], ["O", 0.7529, 0.3049, 0.4517], ["B", 0.7763, 0.6311, 0.4407], ["B", 0.6977, 0.2659, 0.5429], ["O", 0.8269, 0.0793, 0.965], ["B", 0.203, 0.2164, 0.01], ["O", 0.2787, 0.1924, 0.4483], ["B", 0.2996, 0.5399, 0.8958], ["O", 0.8135, 0.4325, 0.0682], ["O", 0.5395, 0.6851, 0.7875], ["O", 0.5722, 0.9936, 0.5663], ["O", 0.4458, 0.5975, 0.5867], ["B", 0.4783, 0.0455, 0.6013], ["O", 0.1999, 0.2484, 0.1181], ["O", 0.8558, 0.0308, 0.1523], ["O", 0.3644, 0.5961, 0.8144], ["B", 0.64, 0.0402, 0.1924], ["B", 0.3913, 0.85, 0.3911], ["O", 0.9111, 0.6817, 0.6649], ["O", 0.4575, 0.6833, 0.9643], ["B", 0.6186, 0.7386, 0.7259], ["O", 0.2743, 0.7565, 0.6516], ["O", 0.4815, 0.662, 0.3163], ["O", 0.9245, 0.359, 0.5271], ["O", 0.0894, 0.0144, 0.1145], ["O", 0.9034, 0.5435, 0.2064], ["B", 0.8217, 0.0434, 0.2756], ["B", 0.3726, 0.2167, 0.8798], ["Hf", 0.2912, 0.5824, 0.6305], ["B", 0.787, 0.0695, 0.0711], ["B", 0.4555, 0.707, 0.2177], ["B", 0.8321, 0.5258, 0.1247], ["O", 0.4954, 0.8067, 0.181], ["O", 0.3058, 0.194, 0.9662], ["O", 0.9676, 0.9035, 0.5854], ["Hf", 0.9783, 0.5374, 0.5913], ["B", 0.3791, 0.6435, 0.0374], ["O", 0.1312, 0.2047, 0.7637], ["O", 0.3887, 0.0551, 0.533], ["B", 0.1438, 0.0239, 0.2099], ["O", 0.8303, 0.2783, 0.9601], ["O", 0.2577, 0.44, 0.8743], ["O", 0.4762, 0.1719, 0.8777], ["O", 0.7566, 0.2189, 0.6261], ["O", 0.5202, 0.419, 0.4261], ["B", 0.2912, 0.8139, 0.5573], ["Hf", 0.8698, 0.8612, 0.4638], ["O", 0.2903, 0.5855, 0.9972], ["O", 0.0297, 0.0594, 0.8459], ["O", 0.0632, 0.2311, 0.584], ["Hf", 0.9696, 0.6234, 0.3329], ["O", 0.7046, 0.0319, 0.283], ["O", 0.1073, 0.2036, 0.9543], ["B", 0.4557, 0.66, 0.8536], ["Hf", 0.9709, 0.902, 0.1615], ["O", 0.3459, 0.285, 0.7931], ["O", 0.1147, 0.6178, 0.6334], ["O", 0.2766, 0.4276, 0.6804], ["O", 0.0843, 0.8294, 0.7843], ["O", 0.5887, 0.834, 0.6748], ["O", 0.3226, 0.2582, 0.2694]]}, "structure_after_r2scan": {"lattice_angstrom": [[11.567, 0.472, -0.294], [0.472, 12.496, 0.16], [-0.294, 0.16, 12.165]], "sites_fractional": [["O", 0.8466, 0.7932, 0.7741], ["O", 0.4788, 0.1051, 0.6922], ["O", 0.7247, 0.8479, 0.5364], ["O", 0.0709, 0.4018, 0.6744], ["B", 0.0475, 0.1072, 0.8371], ["B", 0.7194, 0.2247, 0.7569], ["B", 0.3012, 0.126, 0.5168], ["B", 0.2111, 0.1949, 0.1801], ["O", 0.3165, 0.5672, 0.4665], ["O", 0.8971, 0.5589, 0.4492], ["O", 0.4304, 0.2638, 0.3715], ["B", 0.5148, 0.1543, 0.7833], ["Hf", 0.9626, 0.8795, 0.846], ["O", 0.1142, 0.5221, 0.4361], ["B", 0.8084, 0.3487, 0.1087], ["B", 0.8087, 0.2391, 0.941], ["B", 0.8391, 0.7086, 0.7078], ["O", 0.8217, 0.7141, 0.3646], ["O", 0.7354, 0.663, 0.6948], ["B", 0.8659, 0.2394, 0.2905], ["O", 0.2363, 0.1038, 0.6037], ["B", 0.2122, 0.5753, 0.4106], ["O", 0.5321, 0.9923, 0.1795], ["B", 0.7558, 0.7357, 0.1487], ["O", 0.691, 0.5902, 0.4403], ["O", 0.201, 0.8549, 0.5128], ["B", 0.5082, 0.3139, 0.4346], ["Hf", 0.5242, 0.5702, 0.4405], ["O", 0.1835, 0.6487, 0.3252], ["O", 0.8774, 0.9477, 0.3328], ["O", 0.3972, 0.6572, 0.1452], ["O", 0.4088, 0.8319, 0.5031], ["O", 0.7313, 0.6367, 0.1432], ["B", 0.2947, 0.3827, 0.7697], ["O", 0.9529, 0.8466, 0.0009], ["O", 0.7826, 0.8294, 0.147], ["O", 0.8071, 0.2493, 0.8284], ["O", 0.0278, 0.7462, 0.4515], ["O", 0.3135, 0.8384, 0.3247], ["B", 0.866, 0.3284, 0.4586], ["B", 0.5105, 0.902, 0.237], ["B", 0.1436, 0.1452, 0.6575], ["O", 0.4984, 0.9025, 0.3487], ["Hf", 0.152, 0.8183, 0.3499], ["O", 0.0985, 0.9558, 0.2732], ["O", 0.5729, 0.258, 0.5198], ["O", 0.6204, 0.1941, 0.7997], ["O", 0.6556, 0.1147, 0.1102], ["B", 0.6343, 0.8809, 0.5969], ["O", 0.0202, 0.7691, 0.2358], ["B", 0.3211, 0.2367, 0.3499], ["B", 0.0253, 0.323, 0.6151], ["Hf", 0.0961, 0.778, 0.6303], ["O", 0.9102, 0.316, 0.3581], ["O", 0.8346, 0.2649, 0.1815], ["O", 0.8593, 0.1402, 0.3322], ["O", 0.216, 0.0881, 0.2101], ["O", 0.7534, 0.3091, 0.4694], ["B", 0.7945, 0.6221, 0.4217], ["B", 0.6867, 0.2688, 0.5482], ["O", 0.8065, 0.1413, 0.9908], ["B", 0.1533, 0.1959, 0.9845], ["O", 0.2587, 0.1926, 0.4307], ["B", 0.3285, 0.5313, 0.894], ["O", 0.7699, 0.45, 0.139], ["O", 0.5701, 0.6741, 0.801], ["O", 0.5855, 0.9829, 0.5821], ["O", 0.4971, 0.5959, 0.594], ["B", 0.4924, 0.0526, 0.5968], ["O", 0.1456, 0.2341, 0.089], ["O", 0.846, 0.0436, 0.161], ["O", 0.3945, 0.5877, 0.8181], ["B", 0.6249, 0.0507, 0.1978], ["B", 0.407, 0.8576, 0.3912], ["O", 0.9359, 0.6649, 0.6542], ["O", 0.4821, 0.6725, 0.9709], ["B", 0.6322, 0.7174, 0.7201], ["O", 0.304, 0.7541, 0.6491], ["O", 0.4849, 0.6751, 0.319], ["O", 0.9327, 0.3678, 0.545], ["O", 0.0834, 0.9954, 0.0891], ["O", 0.918, 0.5583, 0.205], ["B", 0.8154, 0.0457, 0.2867], ["B", 0.3283, 0.2039, 0.8656], ["Hf", 0.3386, 0.5849, 0.637], ["B", 0.7695, 0.1058, 0.088], ["B", 0.4614, 0.7156, 0.2166], ["B", 0.8118, 0.5439, 0.1629], ["O", 0.4996, 0.8106, 0.1784], ["O", 0.2631, 0.1752, 0.9488], ["O", 0.9655, 0.8867, 0.5896], ["Hf", 0.0188, 0.5321, 0.5813], ["B", 0.4003, 0.6359, 0.0384], ["O", 0.1298, 0.1044, 0.759], ["O", 0.4092, 0.073, 0.5132], ["B", 0.1365, 0.0165, 0.1854], ["O", 0.8096, 0.3324, 0.9986], ["O", 0.2784, 0.4427, 0.8649], ["O", 0.4413, 0.1649, 0.8679], ["O", 0.7383, 0.2386, 0.6478], ["O", 0.5221, 0.4186, 0.4141], ["B", 0.3109, 0.8163, 0.5567], ["Hf", 0.8686, 0.8495, 0.4601], ["O", 0.322, 0.5679, 0.997], ["O", 0.9657, 0.0363, 0.8319], ["O", 0.0618, 0.2196, 0.6084], ["Hf", 0.9974, 0.6316, 0.3264], ["O", 0.6928, 0.0403, 0.2914], ["O", 0.0554, 0.1772, 0.923], ["B", 0.4846, 0.6494, 0.8623], ["Hf", 0.957, 0.9033, 0.1485], ["O", 0.2875, 0.2751, 0.7807], ["O", 0.1534, 0.6138, 0.6271], ["O", 0.3241, 0.4321, 0.6772], ["O", 0.1001, 0.8109, 0.7861], ["O", 0.5922, 0.8152, 0.6765], ["O", 0.2705, 0.2599, 0.2466]]}, "run_times": ["r²SCAN and HSE06 on the channel's crystal in our DFT code (4 atoms): 11 s on 16 vCPUs (Intel Xeon).", "melt, quench and vibrations of the glass with PET-MAD, 6 runs (117 atoms): 2,475 to 3,810 s each on 4 vCPUs (AMD EPYC).", "r²SCAN relaxation of the glass in our DFT code, 6 runs (117 atoms): 193 to 796 s each on 16 vCPUs (AMD EPYC).", "levels of the glass in our DFT code, once with HSE06 and twice with dielectric-dependent PBE0, 6 runs (117 atoms): 282 to 565 s each on 16 vCPUs (AMD EPYC, Intel Xeon).", "melt and quench of the insulator on the channel with PET-MAD, 10 runs (307 atoms): 824 to 2,450 s each on 16 vCPUs (AMD EPYC, Intel Xeon).", "r²SCAN relaxation of the stack in our DFT code, 10 runs (397 atoms): 597 to 1,536 s each on 16 vCPUs (Intel Xeon)."]}